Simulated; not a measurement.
{"material": "amorphous Sb₂₇Se₇₃", "nominal_atomic_percent": {"Sb": 27.0, "Se": 73.0}, "how_its_cells_were_made": "A learned potential (a NEP) made 4 melts of about 100 atoms. Molecular dynamics on the forces of r²SCAN+rVV10, by our DFT code at Γ and a low cutoff, cooled them from 1200 to 300 K at 14 K/ps, under 0.3 GPa. The same functional and build, without spin, then relaxed each glass's atoms and volume at 0 K. The load was chosen to bring six trial glasses near their measured densities when a learned potential cooled them. So fast a quench leaves more disorder than a real glass has, and keeps some of its melt's bonds. The composition may really crystallise or unmix.", "cell": "Number 1 of 4. One cell's values scatter about the glass's.", "atoms_in_the_cell": {"Sb": 26, "Se": 71}, "structure": {"method": "A quench on DFT's forces, last relaxed in r²SCAN+rVV10 by our DFT code.", "cubic_cell_side_angstrom": 14.421, "positions_angstrom": {"Sb": [[7.06, 7.99, 12.53], [4.54, 4.75, 1.71], [13.3, 1.68, 5.0], [0.09, 11.73, 12.76], [5.39, 5.87, 5.39], [3.87, 8.51, 8.09], [8.51, 4.82, 0.91], [5.84, 13.39, 4.85], [11.07, 6.05, 12.34], [8.43, 5.55, 9.8], [3.14, 11.08, 2.86], [13.66, 11.73, 2.83], [9.75, 11.87, 4.99], [1.73, 7.39, 2.62], [7.64, 9.52, 7.69], [0.4, 8.15, 8.97], [4.99, 13.82, 8.33], [5.72, 1.83, 12.72], [13.42, 5.79, 5.54], [9.39, 6.52, 4.51], [2.65, 1.06, 3.76], [2.25, 3.88, 6.84], [6.64, 1.42, 2.09], [1.9, 2.93, 13.53], [12.75, 0.02, 10.79], [12.76, 1.16, 0.66]], "Se": [[7.83, 10.14, 5.14], [11.22, 2.02, 8.27], [1.49, 6.33, 6.19], [14.05, 5.0, 10.23], [13.86, 8.49, 14.34], [3.07, 3.9, 11.18], [2.35, 3.65, 4.23], [9.37, 4.17, 11.81], [5.68, 13.41, 2.23], [4.9, 13.85, 12.16], [5.41, 10.54, 8.61], [13.83, 4.83, 3.16], [9.56, 0.76, 9.39], [4.52, 5.03, 7.66], [9.02, 11.84, 12.27], [10.83, 13.0, 13.23], [1.46, 9.55, 4.1], [4.88, 8.41, 5.69], [12.24, 13.95, 2.63], [6.22, 5.01, 14.1], [6.69, 9.7, 1.32], [4.88, 1.37, 5.13], [13.28, 3.31, 11.71], [0.15, 1.28, 9.37], [3.13, 9.6, 11.56], [6.47, 13.46, 10.47], [1.57, 5.69, 11.36], [2.43, 5.18, 0.3], [7.53, 6.44, 2.71], [0.79, 9.11, 11.43], [5.37, 6.8, 10.96], [12.41, 9.11, 9.26], [12.71, 4.5, 13.7], [2.7, 12.98, 9.27], [9.05, 9.73, 1.63], [12.77, 8.35, 1.99], [13.42, 11.99, 5.46], [11.86, 0.27, 6.72], [3.91, 1.64, 0.2], [11.18, 7.74, 7.77], [8.49, 2.87, 4.87], [13.78, 12.1, 10.32], [9.65, 11.86, 2.35], [10.11, 11.21, 10.22], [7.8, 5.86, 6.46], [12.08, 6.08, 2.14], [4.55, 1.87, 9.01], [1.01, 0.36, 5.68], [10.8, 5.57, 8.6], [8.92, 7.96, 10.65], [10.37, 4.11, 4.08], [14.2, 0.05, 13.04], [6.2, 10.38, 11.92], [1.41, 12.83, 1.96], [8.85, 11.78, 8.34], [2.12, 0.56, 10.42], [12.22, 11.19, 13.9], [11.8, 10.26, 5.36], [1.75, 8.79, 0.42], [0.48, 2.04, 1.6], [1.72, 10.0, 7.76], [9.74, 6.94, 14.39], [3.81, 7.57, 12.59], [4.31, 7.31, 2.39], [13.56, 3.59, 6.87], [7.78, 1.14, 14.2], [8.75, 0.92, 3.57], [7.92, 0.72, 7.7], [6.59, 2.65, 7.93], [6.18, 11.33, 14.16], [3.6, 12.12, 5.21]]}}, "density": {"method": "The volume that r²SCAN+rVV10 gave in our DFT code, after its own quench.", "known_error": "It wasn't checked against measurements of glasses with Sb or Te.", "g_per_cm3": 4.86}, "thermal_conductivity": {"method": "Calculated by the harmonic theory of Allen and Feldman, in r²SCAN+rVV10 without spin, by our plane-wave PAW DFT code. That relaxed the cell's atoms again at its volume, to 0.003 eV/Å, and found its force constants by perturbation theory, at 300 eV and Γ. They were interpolated to 4×4×4 wavevectors, with the long-ranged forces of the Born charges. A mode's diffusivity sums its couplings to the others by the heat flux, and we gave that sum's delta function a Gaussian's standard deviation of 0.33 meV, which is four spacings of the lower half of the modes. The modes have Bose–Einstein statistics, and the structure is frozen at every temperature. Anharmonicity, the long free paths of sound waves, any electrons' heat and a film's interfaces are left out.", "known_error": "It usually reads low, and it failed its check on changes. For about 35 chalcogenide glasses and films at room temperature, it gave a median of about 0.75 of the measured value, and 0.6 to 1.15 for eight in ten. Most bulk selenides read about 0.7, as did Ge₂Sb₂Te₅, the best-measured film, while one laboratory's films and two Te-rich glasses mostly read high. It followed the changes among bulk Ge–Ga–Se glasses, but among like tellurides it did worse than assuming none. Other temperatures are unchecked, and many such glasses soften or crystallise below 600 K. Those checks were on cells that learned potentials had cooled, and none has tested cells that DFT cooled.", "at_300_k_w_per_m_k": 0.147, "along_x_y_and_z_at_300_k_w_per_m_k": [0.161, 0.14, 0.141], "by_temperature_w_per_m_k": {"100 K": 0.134, "150 K": 0.142, "200 K": 0.145, "250 K": 0.146, "300 K": 0.147, "400 K": 0.148, "500 K": 0.149, "600 K": 0.149}}, "dielectric_response": {"method": "Perturbation theory in r²SCAN+rVV10 by our DFT code, on one shifted k-point, with the ions' part from the harmonic modes at Γ. One soft mode can dominate that part in a cell.", "known_error": "These weren't checked against measurements, and defect levels in a quenched cell's gap can inflate them. In 99 chalcogenide cells the electronic constant was a median 6% above that of a method in VASP, and the static one 9%. In this cell, the program warned that the k-points may be too few for this response.", "electronic_dielectric_constant": 8.95, "static_dielectric_constant": 14.6, "mean_born_charges_e": {"Sb": 2.65, "Se": -0.97}}, "run_times": ["r²SCAN+rVV10 relaxation, perturbation theory with a field and Allen–Feldman sums in our DFT code (97 atoms): 1,382 s on 16 vCPUs (Intel Xeon)."]}